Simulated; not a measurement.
{"material": "amorphous SiO₂/largely crystalline HfO₂ with an oxide layer of 50% Sc and 50% Tc", "family": "dipole layers between amorphous silica and largely crystalline hafnia", "design": {"dopant": "Sc", "codopant": "Tc", "share": 50}, "added_cations_1e14_per_cm2": {"Sc": 3.63, "Tc": 3.63}, "method": "Learned potentials made this structure. NEP89 quenched the two films, and PET-MAD relaxed them, and then, with every mass set to 25 u, melted the middle of the stack at 5000 K, held it at 3200 K for 4.5 ps, cooled it to 1400 K in 9 ps and then to 100 K, and relaxed it. r²SCAN at 500 eV (PAW, Γ point, dipole correction) then relaxed it for up to 12 steps, towards 0.12 eV/Å. Atoms tagged 0 stayed where the potentials put them, and those tagged 2 moved as one body. The undoped stacks' and crystalline oxides' values were calculated beforehand in the DFT code, with the same PAW files. A threshold shift is the vacuum step of a blank, which is the same stack with a layer of HfO₂, less this stack's. In trials with Tc alone, no chain of bonds joined the silica to the hafnia in 8 of 11 cells. The shift of such a cell is that of two separate faces with the oxide between them, and not of a bonded gate stack.", "check_against_measurements": "This method missed its check: for six elements, differences between mean shifts were 0.32 V off, where 0.25 was allowed and predicting no change gives 0.44. That supports a large change's direction, and not its size. The other quantities are unchecked. Measured with Sc alone, in other stacks: −0.05 V for a whole film of its oxide, with fixed charge taken out (Adachi et al., ECS Transactions 11(4), 157, 2007). No measured shift was compared for Tc.", "limits": "There is no silicon channel, gate metal or fixed charge, and the layer was put at the interface by hand. The potentials have no explicit long-range electrostatics. PET-MAD's energies favour large dipoles more than r²SCAN's do, so it probably exaggerates differences between layers. The slab's free faces can set its gap. The melt's height is fixed by an assumed volume for each oxide, which the added thickness mostly repeats.", "note": "This is one small glass. Its step scatters from glass to glass by 0.6 to 1.2 V, depending on the layer, so only the mean of many is a prediction. A state's shares are as the DFT code divides it among the atoms, and another division would give other shares.", "zero_of_the_shifts": "The blank only adds HfO₂ to HfO₂, which should shift nothing, yet its vacuum step lies 0.26 ± 0.05 V from that of the stack with no layer, for an unknown cause. So the zero of these shifts is unsure by about that much, and those from the blank were mostly more negative than the measured ones. This layer's mean shift is negative from the blank and positive from the stack with no layer, so the calculation doesn't show which way it moves a threshold.", "threshold_shift_of_all_cells_V": {"mean": -0.241, "standard_error": 0.084, "cells": 105, "mean_from_the_stack_with_no_layer": 0.039}, "r2SCAN": {"vacuum_step_hafnia_less_silica_eV": -0.957, "slab_gap_eV": 1.322, "highest_filled_state_shares": {"O": 0.95, "Si": 0.0, "Hf": 0.05, "Tc": 0.0, "Sc": 0.0}, "lowest_empty_state_shares": {"O": 0.47, "Si": 0.01, "Hf": 0.02, "Tc": 0.5, "Sc": 0.0}, "threshold_shift_V": -0.471, "largest_force_left_eV_per_angstrom": 0.122, "dopants": {"Sc": {"effective_coordination_number": 4.73, "oxygen_bond_angstrom": 2.036, "share_of_its_oxygens_on_Si": 0.06, "share_of_its_oxygens_on_Hf": 0.83}, "Tc": {"effective_coordination_number": 4.0, "oxygen_bond_angstrom": 1.723, "share_of_its_oxygens_on_Si": 0.12, "share_of_its_oxygens_on_Hf": 0.41}}, "Si_O_Si_bridges": 46, "oxygens_on_one_Si": 4, "O_O_bonds": 0}, "structure_from_the_learned_potentials": {"cell_angstrom": [10.5, 10.5, 31.0], "elements": "O Si Si Si O O O Si O O O Si Si O Si O Si Si Si O Si O O Si O O O Si Si O O O O O Si O O Si O O Si O O O O Si O O Si O O O O Si O Si O O O Si Si O O Si O O O O O O O O O O O O O O O Hf O O O Hf O O O Hf O O Hf O Hf O O O O Hf O O O Hf O O Hf O O Hf Hf Hf O O O Hf O Hf O O O O O Hf Hf Hf Hf O O O Hf Hf O O Hf O O O Hf Hf Hf O Hf O O O O O O O O O O Tc Tc O O Sc O O O Tc O O O O O Sc O O Tc O Sc Sc", "tags": "0011110000011011100100011010011000111010011111001101010011111000110111101221211111121212122121112112222112212112212122121212211112221222112122211111111111111111111111111111", "positions_angstrom": [[3.377, 3.662, 6.116], [4.443, 4.417, 7.099], [6.987, 6.361, 9.288], [3.908, 2.096, 11.66], [6.911, 7.451, 12.436], [0.05, 5.404, 11.514], [4.053, 10.207, 8.564], [3.452, 9.07, 7.561], [10.32, 10.194, 5.929], [0.429, 7.787, 7.212], [9.6, 4.135, 7.427], [5.466, 8.179, 12.267], [4.858, 10.18, 10.001], [0.727, 4.237, 5.472], [4.686, 3.581, 13.944], [4.073, 0.608, 11.069], [0.518, 6.936, 11.536], [1.226, 7.245, 8.561], [0.24, 4.218, 8.546], [1.905, 6.788, 12.394], [5.361, 7.169, 7.044], [0.87, 9.965, 8.384], [9.397, 2.346, 5.438], [8.22, 7.97, 11.604], [0.788, 1.081, 10.298], [4.699, 8.564, 6.657], [7.433, 1.659, 11.633], [9.644, 3.925, 5.84], [10.428, 0.563, 9.059], [4.378, 7.156, 12.813], [8.958, 0.298, 9.695], [4.219, 6.012, 6.977], [7.773, 5.666, 8.071], [6.551, 6.678, 6.052], [1.101, 1.748, 11.722], [4.906, 3.094, 10.88], [10.033, 3.612, 9.841], [0.819, 9.331, 6.884], [4.168, 2.152, 13.265], [2.749, 7.837, 8.399], [1.814, 3.294, 6.318], [8.059, 7.18, 10.18], [1.309, 0.69, 12.901], [1.915, 4.907, 18.264], [6.133, 3.738, 13.158], [3.339, 5.988, 12.385], [6.019, 4.172, 6.707], [0.948, 5.666, 8.657], [7.681, 0.363, 10.663], [6.353, 0.244, 9.74], [9.992, 1.498, 7.806], [9.721, 7.726, 12.176], [1.41, 1.772, 5.908], [4.666, 4.477, 10.081], [2.364, 9.515, 6.433], [7.235, 5.285, 6.562], [5.49, 9.497, 13.274], [2.415, 2.644, 11.418], [0.769, 7.659, 10.095], [9.836, 4.004, 11.394], [7.426, 2.965, 12.615], [4.112, 3.984, 8.624], [5.928, 7.349, 8.572], [10.37, 1.303, 6.224], [6.103, 5.243, 10.064], [10.46, 2.782, 12.238], [1.483, 3.366, 7.916], [7.905, 9.561, 11.594], [5.052, 8.751, 10.804], [8.306, 4.104, 11.883], [3.614, 5.448, 10.863], [8.346, 4.826, 5.445], [5.104, 6.83, 21.85], [3.338, 5.354, 23.744], [10.337, 0.103, 23.741], [10.288, 1.244, 19.96], [6.836, 7.882, 23.554], [2.599, 1.89, 19.674], [5.171, 9.4, 21.699], [3.11, 2.716, 21.399], [1.64, 6.694, 21.934], [1.53, 9.143, 21.595], [1.62, 1.324, 21.936], [10.338, 3.88, 25.13], [6.854, 6.864, 19.803], [8.586, 2.587, 25.501], [8.828, 5.416, 15.407], [1.587, 1.217, 24.024], [1.243, 5.42, 15.56], [5.086, 7.839, 25.51], [3.338, 3.879, 25.127], [8.025, 10.424, 15.196], [5.089, 1.216, 24.024], [1.541, 10.472, 17.994], [10.351, 6.311, 20.063], [5.271, 4.517, 18.346], [3.336, 2.628, 23.54], [10.447, 9.294, 17.472], [3.664, 4.499, 20.74], [1.591, 5.027, 25.561], [3.337, 0.101, 23.738], [8.587, 6.472, 24.041], [1.586, 2.586, 25.495], [10.197, 1.684, 15.556], [1.813, 5.516, 20.326], [8.588, 10.283, 25.558], [10.338, 5.356, 23.748], [3.468, 8.29, 21.413], [10.336, 9.136, 25.136], [8.544, 0.139, 19.821], [3.612, 6.385, 16.487], [5.087, 2.585, 25.496], [10.33, 2.632, 23.543], [6.799, 8.238, 21.37], [5.088, 5.026, 25.56], [10.336, 7.973, 21.369], [10.328, 7.883, 23.555], [8.584, 7.84, 25.516], [1.233, 7.513, 17.41], [6.836, 2.63, 23.541], [6.526, 4.537, 20.846], [8.587, 1.22, 24.026], [7.022, 2.685, 21.39], [5.089, 6.468, 24.038], [6.839, 3.879, 25.129], [8.852, 3.759, 21.002], [5.041, 1.802, 21.61], [1.316, 3.868, 21.296], [1.452, 0.537, 14.869], [3.337, 9.135, 25.133], [6.839, 5.355, 23.746], [1.588, 10.282, 25.555], [8.388, 5.518, 20.27], [5.086, 10.282, 25.556], [1.584, 7.84, 25.508], [8.589, 5.028, 25.562], [5.11, 5.683, 19.914], [1.491, 0.074, 20.132], [6.837, 9.134, 25.136], [6.578, 6.383, 16.548], [1.587, 6.469, 24.038], [6.838, 0.102, 23.741], [3.335, 7.88, 23.553], [8.524, 1.367, 21.929], [8.125, 2.398, 14.008], [6.77, 9.544, 19.73], [3.651, 4.76, 13.411], [5.498, 8.75, 16.062], [8.48, 5.11, 18.179], [8.542, 6.699, 21.91], [2.35, 1.88, 15.908], [8.483, 1.498, 15.527], [8.222, 6.166, 16.784], [7.641, 2.388, 16.744], [8.998, 7.701, 17.065], [10.319, 2.498, 21.485], [0.391, 9.591, 15.567], [3.363, 6.915, 19.851], [4.77, 1.362, 18.074], [2.022, 6.052, 16.905], [7.059, 1.604, 19.734], [8.947, 0.036, 17.809], [3.212, 9.848, 14.979], [8.662, 9.194, 21.402], [4.897, 3.534, 15.51], [2.832, 1.469, 17.741], [10.435, 9.117, 19.592], [3.414, 9.813, 19.968], [4.954, 9.876, 14.966], [5.521, 0.884, 15.432], [5.638, 2.978, 17.273], [5.236, 0.291, 19.954]]}, "structure_after_r2SCAN": {"cell_angstrom": [10.5, 10.5, 31.0], "elements": "O Si Si Si O O O Si O O O Si Si O Si O Si Si Si O Si O O Si O O O Si Si O O O O O Si O O Si O O Si O O O O Si O O Si O O O O Si O Si O O O Si Si O O Si O O O O O O O O O O O O O O O Hf O O O Hf O O O Hf O O Hf O Hf O O O O Hf O O O Hf O O Hf O O Hf Hf Hf O O O Hf O Hf O O O O O Hf Hf Hf Hf O O O Hf Hf O O Hf O O O Hf Hf Hf O Hf O O O O O O O O O O Tc Tc O O Sc O O O Tc O O O O O Sc O O Tc O Sc Sc", "tags": "0011110000011011100100011010011000111010011111001101010011111000110111101221211111121212122121112112222112212112212122121212211112221222112122211111111111111111111111111111", "positions_angstrom": [[3.377, 3.662, 6.116], [4.443, 4.417, 7.099], [6.988, 6.362, 9.289], [3.941, 2.1, 11.631], [6.91, 7.456, 12.458], [0.016, 5.42, 11.511], [4.053, 10.207, 8.564], [3.452, 9.07, 7.561], [10.32, 10.194, 5.929], [0.429, 7.787, 7.212], [9.6, 4.135, 7.427], [5.459, 8.166, 12.283], [4.875, 10.177, 9.996], [0.727, 4.237, 5.472], [4.678, 3.579, 13.921], [4.084, 0.609, 11.051], [0.505, 6.94, 11.529], [1.226, 7.245, 8.561], [0.24, 4.218, 8.546], [1.9, 6.781, 12.364], [5.361, 7.169, 7.044], [0.87, 9.965, 8.384], [9.397, 2.346, 5.438], [8.212, 7.976, 11.615], [0.83, 1.163, 10.214], [4.699, 8.564, 6.657], [7.426, 1.66, 11.633], [9.644, 3.925, 5.84], [10.428, 0.563, 9.059], [4.367, 7.135, 12.79], [8.984, 0.29, 9.731], [4.219, 6.012, 6.977], [7.773, 5.666, 8.071], [6.551, 6.678, 6.052], [1.134, 1.777, 11.656], [4.944, 3.088, 10.852], [10.016, 3.632, 9.84], [0.819, 9.331, 6.884], [4.199, 2.147, 13.226], [2.749, 7.837, 8.399], [1.814, 3.294, 6.318], [8.049, 7.184, 10.191], [1.311, 0.622, 12.747], [1.643, 5.063, 17.908], [6.134, 3.75, 13.163], [3.327, 5.97, 12.36], [6.019, 4.172, 6.707], [0.948, 5.666, 8.657], [7.684, 0.372, 10.675], [6.371, 0.23, 9.728], [9.992, 1.498, 7.806], [9.72, 7.745, 12.172], [1.41, 1.772, 5.908], [4.679, 4.473, 10.076], [2.364, 9.515, 6.433], [7.235, 5.285, 6.562], [5.429, 9.447, 13.347], [2.454, 2.665, 11.394], [0.752, 7.665, 10.085], [9.826, 4.004, 11.401], [7.438, 2.938, 12.674], [4.112, 3.984, 8.624], [5.928, 7.349, 8.572], [10.37, 1.303, 6.224], [6.107, 5.249, 10.062], [10.507, 2.793, 12.22], [1.483, 3.366, 7.916], [7.885, 9.56, 11.598], [5.065, 8.759, 10.822], [8.313, 4.076, 11.919], [3.609, 5.432, 10.841], [8.346, 4.826, 5.445], [4.713, 7.097, 21.483], [2.946, 5.617, 23.376], [9.944, 0.366, 23.373], [9.923, 1.545, 19.56], [6.444, 8.144, 23.186], [2.247, 2.144, 19.325], [4.78, 9.645, 21.339], [2.728, 2.992, 21.045], [1.258, 6.962, 21.558], [1.127, 9.41, 21.224], [1.223, 1.588, 21.559], [9.945, 4.143, 24.761], [6.472, 7.136, 19.436], [8.193, 2.849, 25.133], [8.83, 5.657, 15.122], [1.195, 1.479, 23.655], [1.167, 5.729, 15.213], [4.694, 8.101, 25.141], [2.946, 4.141, 24.758], [7.736, 10.448, 14.956], [4.696, 1.478, 23.655], [1.192, 10.709, 17.6], [9.97, 6.585, 19.694], [4.993, 4.648, 18.146], [2.943, 2.89, 23.172], [10.17, 9.412, 17.148], [3.275, 4.78, 20.424], [1.199, 5.289, 25.192], [2.945, 0.363, 23.37], [8.195, 6.735, 23.673], [1.194, 2.849, 25.126], [10.103, 1.625, 15.458], [1.429, 5.781, 19.969], [8.195, 10.546, 25.189], [9.946, 5.619, 23.38], [3.067, 8.531, 21.055], [9.944, 9.398, 24.768], [8.193, 0.433, 19.592], [3.423, 6.707, 16.372], [4.695, 2.848, 25.127], [9.937, 2.894, 23.174], [6.42, 8.491, 21.022], [4.695, 5.288, 25.191], [9.948, 8.234, 21.022], [9.936, 8.145, 23.186], [8.192, 8.102, 25.148], [0.922, 7.668, 17.246], [6.444, 2.892, 23.173], [6.163, 4.858, 20.595], [8.194, 1.482, 23.658], [6.621, 2.983, 21.015], [4.697, 6.73, 23.669], [6.446, 4.141, 24.761], [8.461, 4.017, 20.614], [4.664, 2.062, 21.236], [0.928, 4.13, 20.91], [1.302, 0.49, 14.693], [2.945, 9.397, 24.764], [6.447, 5.617, 23.378], [1.196, 10.544, 25.186], [8.001, 5.786, 19.908], [4.694, 10.544, 25.187], [1.192, 8.102, 25.14], [8.197, 5.29, 25.193], [4.735, 5.936, 19.584], [1.119, 0.358, 19.774], [6.445, 9.396, 24.767], [6.368, 6.44, 15.914], [1.195, 6.731, 23.669], [6.446, 0.364, 23.373], [2.943, 8.142, 23.184], [8.116, 1.601, 21.497], [8.1, 2.345, 14.037], [6.444, 9.855, 19.415], [3.626, 4.744, 13.383], [5.369, 8.87, 16.204], [8.103, 5.315, 17.819], [8.16, 6.972, 21.536], [2.228, 1.961, 15.504], [8.384, 1.361, 15.616], [7.97, 6.345, 16.386], [7.495, 2.511, 16.567], [8.6, 7.931, 16.783], [9.941, 2.787, 21.114], [0.171, 9.496, 15.275], [2.974, 7.166, 19.479], [4.43, 1.48, 17.83], [1.82, 6.295, 16.644], [6.691, 1.963, 19.296], [8.674, 0.342, 17.322], [3.079, 9.798, 14.97], [8.286, 9.476, 21.11], [4.838, 3.539, 15.491], [2.545, 1.735, 17.386], [9.978, 9.435, 19.256], [3.015, 10.046, 19.618], [4.82, 9.872, 15.0], [5.286, 0.92, 15.384], [5.568, 3.028, 17.275], [4.832, 0.526, 19.659]]}, "run_times": ["melt and quench of 2 cells with the learned potential PET-MAD, 64 runs (172 atoms): 2,296 to 7,483 s each on 4 vCPUs (AMD EPYC, Intel Xeon).", "r²SCAN relaxation, 128 runs (172 atoms): 174 to 1,281 s each on 16 vCPUs (AMD EPYC, Intel Xeon).", "HSE06 single point, 4 runs (172 atoms): 741 to 2,002 s each on 16 vCPUs (AMD EPYC, Intel Xeon)."]}